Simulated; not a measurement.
{"property": "core-level binding energies and their shifts (XPS)", "surface": "hydroxylated wurtzite ZnO(0001), with 5.6 bridging OH per nm²", "species": "HfCl4 (hafnium tetrachloride), adsorbed whole. Its Hf is bonded to 1 O of the surface; 3 of its Cl are each bonded to 1 Zn of the surface. Within the slab 7 Zn–O and 1 O–H bonds opened and 2 Zn–O and 1 O–H bonds formed.", "structure_from": "r²SCAN+rVV10 in our DFT code relaxed it, after a search with a learned potential. It's the lowest structure found in which the adsorbate stays whole, and its reactions, which may lead lower, weren't searched for. In that functional it lies at -3.83 eV from the clean slab and the free adsorbate.", "series": ["Core levels after adsorption of compounds of Hf on hydroxylated wurtzite ZnO(0001), with 5.6 bridging OH per nm², changing the ligands", "Core levels after adsorption of the compounds MCl4 on hydroxylated wurtzite ZnO(0001), with 5.6 bridging OH per nm², changing the central atom M", "Core levels after adsorption of HfCl4 on hydroxylated (0001) faces of semiconductors, changing the compound", "Core levels after adsorption of HfCl4 on hydroxylated crystalline oxides, changing the oxide"], "slab": "The slab was cut from the bulk crystal, with 4 bilayers, of which the lowest 2 are held. It has one OH for every two top Zn, at places that were sought with the learned potential PET-MAD and ranked in r²SCAN+rVV10. Its back has H on half of the O, which fills its bands. Here its cell has 12 H, 54 O, 48 Zn, Hf and 4 Cl in all, on 1.08 nm², which makes 0.92 of the added species per nm². The slab is undoped, so the field of the crystal's spontaneous polarisation isn't screened by carriers.", "definition": "A binding energy is the energy that takes one electron out of that atom's core shell, with the other electrons relaxed and the nuclei held, as in the main line of an X-ray photoelectron spectrum (XPS). It counts from the clean face's vacuum level, with the substrate's own lines held where they are on the clean face, as spectra are aligned in practice. A measured spectrum counts from the sample's Fermi level, and so lies several eV lower, so it's the distances between the lines here, the substrate's included, that compare with one. A shift is this line less the other, so that a positive one is a higher binding energy. Its initial-state part is the change in the depth of the shell's Kohn–Sham level without a hole, and its final-state part is the rest, which is negative where the hole is better screened. Satellites, multiplets and vibrations are left out.", "method": "Plane-wave PAW DFT in VASP 6.6.1, in r²SCAN, HSE06 and PBEsol, all on that one structure, with a cutoff of 450 eV, real-space projectors, Gaussian smearing of 0.05 eV, the Γ point, and the Coulomb kernel cut off across the vacuum. The PAW files are H, O, Zn, Hf_sv_GW and Cl_GW. Each energy is the difference of two self-consistent total energies, with and without the hole (ΔSCF). The hole is spherical and has no spin, and the rest of the core is frozen. The runs have no spin. The electron leaves the slab. Our own classical correction turns the thin slab, with a hole in every cell, into a thick solid with one hole. It treats the hole as a charge in a layered dielectric (after Komsa and Pasquarello, Phys. Rev. Lett. 110, 095505, 2013), whose permittivity is the slab's own answer to a field in r²SCAN. With a hole the bands' fillings are held, with few or no empty bands, so VASP's warnings of too few bands and of their order are expected. The energy is minimised until a step gains under 3 meV, or for at most 16 steps (twice, if those still gain over 30), in PBEsol from the ground state's orbitals, and then in each other functional from the last one's. That aims at the state which grows out of the ground state, though where the hole pulls an empty level down, electrons can drift into it. Charges are Bader's, from critic2, and count the hole's own. They're only a rough guide to a shift, since a hole makes its atom's basin swell, and the border between two atoms of one element moves easily. So a species' gain of Bader electrons overstates what the hole draws from the slab, most of all where its atom is bonded to the surface. A bond here is a distance within about 0.4 Å of the sum of two covalent radii.", "scale": "The calculation gives only differences, so each functional is made to match one measured line of each element, which no shift depends on: Hf 4f7/2 at 14.2 eV from the Fermi level in hafnium (as given by the X-Ray Data Booklet), with HSE06 made to match r²SCAN on HfCl4 gas instead; Cl 2p3/2 at 207.39 eV in HCl gas (as given by Beach, 1985); Zn 2p3/2 at 1021.8 eV from the Fermi level in zinc (as given by the X-Ray Data Booklet), with HSE06 made to match r²SCAN on ZnMe2 gas instead; O 1s at 539.9 eV in H2O gas (as given by Ozaki et al., 2016). ", "known_errors": "Our lab check was on OH, water and small molecules on oxides, half of them on TiO₂. r²SCAN missed 14 measured shifts between two lines of one element in one sample by 0.30 eV on average, or 11% of their mean size (HSE06 by 0.31 eV and PBEsol by 0.29 eV), and by 1.1 at most, and had the right sign in 14 of the 14 of 0.2 eV or more. It missed 4 distances between lines of unlike elements by 0.34 eV on average, or 0.16% (HSE06 by 0.26 eV and PBEsol by 0.53 eV), and by 0.5 at most. That met our own marks. It had no case like this one, with such a species on this sort of substrate, so these values' errors may be larger. A transition metal's own line in a compound is less sure: r²SCAN missed 6 measured shifts of Ti, Cr, Fe and Co between gases by 0.45 eV on average, or 18% (HSE06 by 0.30 eV). The scale of Hf and Zn is set in a metallic crystal, and carries over to other materials less well. On such scales r²SCAN's binding energies of gases were off from measurements by -0.1 to +0.1 eV for Sn, -1.2 to -0.3 eV for Ti, -1.1 to -0.3 eV for Cr, +0.3 to +0.4 eV for Fe and +0.2 to +0.9 eV for Co (at most 0.3%), and no other element was tested. A distance between such a line and another element's has that error too, and shifts between like compounds should be surer. On the molecules by which we chose the PAW files, r²SCAN's shifts differed on average from those of all-electron PySCF, whose whole core relaxes, by 0.04 eV for Hf (2%; 3 molecules; 0.25 eV in the final-state part alone), 0.09 eV for Cl (3%; 7 molecules; 0.03 eV in the final-state part alone), 0.14 eV for Zn (6%; 3 molecules; 0.29 eV in the final-state part alone) and 0.03 eV for O (2%; 8 molecules; 0.05 eV in the final-state part alone). In tests on a few insulators and semiconductors, a line moved by 0.03 eV on average and 0.16 at most with the holes twice as far apart, at the same coverage (21 holes, in PBEsol); by 0.03 eV on average and 0.10 at most with a thicker slab (9 holes, in PBEsol); by 0.01 eV on average and 0.08 at most with a finer k-mesh (15 holes, in PBEsol); by 0.03 eV on average and 0.13 at most with a cutoff of 600 eV and exact projectors (9 holes, in r²SCAN). Between our thin slabs of one compound, the distance of the substrate's own lines from each other varies by up to about 0.4 eV (0.7 in SrTiO₃). No shift of a surface species from a free molecule was checked against measurements, and such a one also has the error of the face's vacuum level. The lines are for this coverage, and include the field of the species in the other cells. In three PBEsol tests outside metals, a quarter of the coverage moved a line by 0.14 to 0.37 eV, or 14 to 27% of the species' change to the vacuum level. A line also depends on its structure: bonds 0.02 Å shorter moved one molecule's Hf 4f by 0.22 eV.", "not_calculated": "The lines of 4 further sorts of atom in or beside the species.", "substrate": {"about": "Its own lines are of a hole on one atom near the clean slab's middle, which is only 5 Å under its outermost atoms, moved by their initial-state shifts to the mean of that element's atoms there.", "doubt": "This polar slab has a field of its own, which tilted the inner levels by about 0.14 eV a bilayer in a PBEsol test of one ending. That lowers the top's lines against the substrate's own by roughly 0.2 eV, which isn't taken out, and can be most of a shift.", "binding_energy_eV": {"Zn 2p3/2": {"r²SCAN": 1024.07, "HSE06": 1024.06, "PBEsol": 1024.09}, "O 1s": {"r²SCAN": 533.28, "HSE06": 533.11, "PBEsol": 533.52}}, "standard_deviation_of_those_atoms'_levels_in_r²SCAN_eV": {"Zn": 0.13, "O": 0.07}, "electronic_permittivity_in_the_slab's_middle_in_r²SCAN": 4.5, "change_of_the_vacuum_level_from_the_clean_face's_in_r²SCAN_eV": 1.96}, "lines": [{"line": "Hf 4f7/2", "atom": "Hf1", "which_is": "Hf in HfCl4, bonded to 4 Cl, and to O of the surface", "atoms_like_it_with_itself": 1, "bond_lengths_ang": {"Cl": [2.33, 2.48, 2.54, 2.55], "surface O": [1.84]}, "height_over_the_clean_face's_outermost_heavy_atom_ang": 1.6, "doubt": "Its energy was slow to settle, probably as electrons drifted into a level that the hole pulls down. So every functional's value may include some or all of that transfer, and a measured line may be split, or lie higher. ", "binding_energy_eV": {"r²SCAN": 20.2, "HSE06": 20.18, "PBEsol": 19.82}, "shifts": [{"from": "free HfCl4's Hf bonded to 4 Cl", "eV": {"r²SCAN": -4.07, "HSE06": -4.09, "PBEsol": -4.07}, "initial-state_part_in_r²SCAN_eV": -2.88, "final-state_part_in_r²SCAN_eV": -1.19}], "in_r²SCAN": {"bader_charge_without_and_with_the_hole_e": [2.38, 2.42], "species'_gain_of_bader_electrons_with_the_hole": 0.39, "correction_for_the_hole's_images_already_included_eV": 3.3}}, {"line": "Cl 2p3/2", "atom": "Cl2", "which_is": "Cl in HfCl4, bonded to Hf, and to Zn of the surface", "atoms_like_it_with_itself": 3, "bond_lengths_ang": {"Hf": [2.54], "surface Zn": [2.41]}, "height_over_the_clean_face's_outermost_heavy_atom_ang": 1.0, "binding_energy_eV": {"r²SCAN": 202.43, "HSE06": 202.43, "PBEsol": 202.42}, "shifts": [{"from": "free HfCl4's Cl bonded to Hf", "eV": {"r²SCAN": -3.69, "HSE06": -3.72, "PBEsol": -3.72}, "initial-state_part_in_r²SCAN_eV": -2.33, "final-state_part_in_r²SCAN_eV": -1.36}], "in_r²SCAN": {"bader_charge_without_and_with_the_hole_e": [-0.67, 0.03], "species'_gain_of_bader_electrons_with_the_hole": 0.2, "range_of_the_like_atoms'_initial-state_shifts_from_this_one_eV": [-0.2, 0.09], "correction_for_the_hole's_images_already_included_eV": 3.2}}, {"line": "Cl 2p3/2", "atom": "Cl3", "which_is": "Cl in HfCl4, bonded to Hf", "atoms_like_it_with_itself": 1, "bond_lengths_ang": {"Hf": [2.33]}, "height_over_the_clean_face's_outermost_heavy_atom_ang": 3.9, "binding_energy_eV": {"r²SCAN": 202.55, "HSE06": 202.56, "PBEsol": 202.56}, "shifts": [{"from": "free HfCl4's Cl bonded to Hf", "eV": {"r²SCAN": -3.58, "HSE06": -3.59, "PBEsol": -3.58}, "initial-state_part_in_r²SCAN_eV": -2.57, "final-state_part_in_r²SCAN_eV": -1.01}], "in_r²SCAN": {"bader_charge_without_and_with_the_hole_e": [-0.62, 0.11], "species'_gain_of_bader_electrons_with_the_hole": 0.22, "correction_for_the_hole's_images_already_included_eV": 3.61}}, {"line": "Zn 2p3/2", "atom": "Zn4", "which_is": "surface Zn bonded to 3 O, and to Cl of the species", "atoms_like_it_with_itself": 1, "bond_lengths_ang": {"O": [1.92, 1.93, 1.96], "species Cl": [2.41]}, "height_over_the_clean_face's_outermost_heavy_atom_ang": -1.4, "binding_energy_eV": {"r²SCAN": 1024.5, "HSE06": 1024.54, "PBEsol": 1024.46}, "shifts": [{"from": "the substrate's own line", "eV": {"r²SCAN": 0.43, "HSE06": 0.48, "PBEsol": 0.37}, "initial-state_part_in_r²SCAN_eV": 0.41, "final-state_part_in_r²SCAN_eV": 0.02}], "in_r²SCAN": {"bader_charge_without_and_with_the_hole_e": [1.25, 1.83], "correction_for_the_hole's_images_already_included_eV": 2.98}}, {"line": "Zn 2p3/2", "atom": "Zn5", "which_is": "surface Zn bonded to 3 O, and to Cl of the species", "atoms_like_it_with_itself": 1, "bond_lengths_ang": {"O": [1.95, 1.95, 1.97], "species Cl": [2.44]}, "height_over_the_clean_face's_outermost_heavy_atom_ang": -1.4, "binding_energy_eV": {"r²SCAN": 1024.85, "HSE06": 1024.9, "PBEsol": 1024.76}, "shifts": [{"from": "the substrate's own line", "eV": {"r²SCAN": 0.78, "HSE06": 0.84, "PBEsol": 0.67}, "initial-state_part_in_r²SCAN_eV": 0.79, "final-state_part_in_r²SCAN_eV": -0.01}], "in_r²SCAN": {"bader_charge_without_and_with_the_hole_e": [1.24, 1.82], "correction_for_the_hole's_images_already_included_eV": 2.97}}, {"line": "O 1s", "atom": "O6", "which_is": "surface O bonded to Zn, and to Hf of the species", "atoms_like_it_with_itself": 1, "bond_lengths_ang": {"Zn": [1.96], "species Hf": [1.84]}, "hydrogen_bonds": ["accepted from O, 1.75 Å from the H"], "height_over_the_clean_face's_outermost_heavy_atom_ang": 0.6, "binding_energy_eV": {"r²SCAN": 533.37, "HSE06": 533.28, "PBEsol": 533.52}, "shifts": [{"from": "the substrate's own line", "eV": {"r²SCAN": 0.09, "HSE06": 0.16, "PBEsol": -0.01}, "initial-state_part_in_r²SCAN_eV": -0.17, "final-state_part_in_r²SCAN_eV": 0.26}], "in_r²SCAN": {"bader_charge_without_and_with_the_hole_e": [-1.17, -0.72], "correction_for_the_hole's_images_already_included_eV": 3.21}}, {"line": "O 1s", "atom": "O7", "which_is": "surface O bonded to 2 H and Zn", "atoms_like_it_with_itself": 1, "bond_lengths_ang": {"H": [0.99, 1.0], "Zn": [2.04]}, "hydrogen_bonds": ["donated to O, 1.71 Å from the H", "donated to O, 1.75 Å from the H"], "height_over_the_clean_face's_outermost_heavy_atom_ang": 0.6, "binding_energy_eV": {"r²SCAN": 535.85, "HSE06": 535.8, "PBEsol": 535.77}, "shifts": [{"from": "the substrate's own line", "eV": {"r²SCAN": 2.57, "HSE06": 2.69, "PBEsol": 2.25}, "initial-state_part_in_r²SCAN_eV": 0.84, "final-state_part_in_r²SCAN_eV": 1.73}], "in_r²SCAN": {"bader_charge_without_and_with_the_hole_e": [-1.36, -0.88], "correction_for_the_hole's_images_already_included_eV": 3.11}}, {"line": "Zn 2p3/2", "atom": "Zn8", "which_is": "surface Zn bonded to 4 O, and to Cl of the species", "atoms_like_it_with_itself": 1, "bond_lengths_ang": {"O": [1.96, 1.98, 2.03, 2.2], "species Cl": [2.63]}, "height_over_the_clean_face's_outermost_heavy_atom_ang": -1.1, "binding_energy_eV": {"r²SCAN": 1024.42, "HSE06": 1024.46, "PBEsol": 1024.35}, "shifts": [{"from": "the substrate's own line", "eV": {"r²SCAN": 0.35, "HSE06": 0.4, "PBEsol": 0.26}, "initial-state_part_in_r²SCAN_eV": 0.12, "final-state_part_in_r²SCAN_eV": 0.23}], "in_r²SCAN": {"bader_charge_without_and_with_the_hole_e": [1.3, 1.87], "correction_for_the_hole's_images_already_included_eV": 2.98}}], "agreement_of_the_functionals": {"shifts_whose_sign_they_agree_on": 7, "shifts_whose_sign_they_disagree_on": 0, "other_shifts_within_0.1_eV_of_zero_in_one_or_more": 1, "their_mean_span": "0.14 eV, or 7% of the shifts' mean size"}, "clean_face's_top_atoms'_binding_energies_in_r²SCAN_eV": ["O bonded to H and 3 Zn, 0.0 Å deep: 534.63", "Zn bonded to 5 O, 1.1 Å deep: 1024.53", "Zn bonded to 4 O, 1.4 Å deep: 1024.38", "O bonded to 4 Zn, 1.7 Å deep: 533.29", "O bonded to 4 Zn, 2.1 Å deep: 533.06"], "structure": {"about": "In Å, with z along the outward normal. The atoms with lines are numbered, and the rest of the species and the slab's nearest atoms follow.", "cell_ang": [[11.174, 0.0, 0.0], [-5.587, 9.677, 0.0], [0.0, 0.0, 25.0]], "atoms": ["Hf1 0.00 0.00 0.00", "Cl2 1.42 -2.03 -0.59", "Cl3 -0.38 -0.45 2.25", "Zn4 1.26 -2.03 -3.00", "Zn5 1.35 1.29 -3.01", "O6 -1.37 -0.72 -0.99", "O7 -1.90 -3.38 -1.03", "Zn8 -1.58 2.86 -2.74", "Cl 2.13 1.20 -0.70", "Cl -0.94 2.28 -0.26", "H -1.72 -2.43 -0.83", "H -2.88 -3.51 -0.96", "O 2.05 -3.69 -3.56", "O -0.58 -1.94 -3.58", "O 2.27 2.97 -3.39", "O -0.56 1.23 -3.41", "O 2.23 -0.40 -3.47", "O -3.39 2.62 -3.48", "Zn -1.61 -0.39 -2.91", "O -0.56 4.33 -3.57", "Zn -1.52 -3.57 -3.02", "O -2.51 4.52 -1.64", "O -4.53 -3.73 -1.38", "H -2.46 4.50 -0.68", "O -3.36 -3.50 -3.63", "Zn 2.23 2.86 -5.41", "Zn 3.92 -3.83 -2.93", "O 1.27 1.23 -6.04", "Zn -4.29 4.25 -2.73", "O 1.27 -2.02 -6.10", "Zn 2.22 -0.41 -5.47", "Zn 2.17 -3.68 -5.50", "Zn -0.63 1.21 -5.43", "Zn -0.63 -1.99 -5.54"]}, "run_times": ["the ground state of a slab in VASP, in PBEsol and then r²SCAN and then HSE06, with its answer to a field (119 atoms): 3,308 s on 16 vCPUs (AMD EPYC).", "a core hole of a slab in VASP, in PBEsol and then r²SCAN and then HSE06, 8 runs (119 atoms): 1,356 to 2,477 s each on 16 vCPUs (AMD EPYC, Intel Xeon)."]}